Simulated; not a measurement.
{"formula": "TcBr2", "space_group": "C2/m", "property": "band gap", "method": {"name": "HSE06, without phonons or spin–orbit coupling, but for the values that name the coupling", "program": "dft", "known_error": "We have no test on such crystals, and in our tests on other compounds of early transition metals HSE06 was usually wider than the measured gap, mostly an edge of absorption, by 0.4 to 1.0 eV."}, "notes": ["HSE06's band edges were sought on its k-mesh, at points where the ground state's bands lie at or near their edges, and where its own levels pointed to a narrower gap. So a place that symmetry doesn't fix is usually taken from those bands, and is only rough.", "Coordinates of k are in the reciprocal axes of the conventional cell."], "values": {"band_gap_eV": 2.08, "gap_type": "indirect, but nearly direct", "valence_top_at": "zone-boundary point k = (0.5, 0.5, 0)", "conduction_bottom_at": "near k = (1, 0.24, 0)", "least_direct_gap_eV": 2.1, "least_direct_gap_at": "near k = (0, 0.51, 0.5)", "band_gap_with_spin_orbit_eV": 2.08}, "structure": {"cell": {"a": 13.127, "b": 3.603, "c": 7.276, "beta": 110.21}, "sites": [["Tc", "4i", 0.014, 0, 0.152], ["Br", "4i", 0.3448, 0, 0.7115], ["Br", "4i", 0.3897, 0, 0.2018]], "relaxed_in": "r²SCAN+rVV10", "starting_structure": "a calculated one from the Alexandria database"}, "ground_state": {"method": "r²SCAN+rVV10", "program": "dft", "energy_above_hull_meV_per_atom": 24, "band_gap_eV": 0.77, "magnetic_order": "none"}, "notes_on_the_results": {"notes": ["Spin–orbit coupling doesn't change the gap in r²SCAN on this structure, and so is taken not to change HSE06's."]}, "run_times": {"this_property": ["HSE06 single point with band energies (6 atoms, 108 k-points, bands at 6 k-points): 34 s on 16 vCPUs (Intel Xeon).", "r²SCAN single point, 2 runs (6 atoms): 7 s (64 k-points) and 9 s (225 k-points) on 4 vCPUs.", "r²SCAN single point with band energies (6 atoms, 144 k-points, bands at 216 k-points): 9 s on 16 vCPUs (AMD EPYC).", "r²SCAN single point with band energies (6 atoms, 144 k-points, bands at 54 k-points): 17 s on 4 vCPUs (Intel Xeon).", "r²SCAN+SOC single point with band energies (6 atoms, 96 k-points, with a search for the band edges over many further k-points): 8 s on 16 vCPUs (AMD EPYC).", "Together these used 16 vCPU-minutes.", "Of these, the runs added for a study of the band edges with spin–orbit coupling (methods run: r²SCAN, r²SCAN+SOC) used 6.7 vCPU-minutes.", "A calculation may also rest on runs that weren't added for it."]}}